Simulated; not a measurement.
{"series": "Defects on Al's site in AlN, at a charge of −3, as scatterers of heat", "what_changes": "the guest", "about": "These values are gathered from the members' own records, and the series may have further members that aren't given here. A pair of members is compared in the methods that have both. The methods disagree on it if two put it in opposite orders, each by more than any stated margin, and it's otherwise too close to tell if one is within that margin. Signs are counted likewise. A percentage is null where the mean size is within the margin. Agreement between methods doesn't show that they're right.", "quantities": [{"quantity": "the thermal resistivity that 1e20 defects per cm³ add at 300 K, in m K/kW", "methods_and_checks": ["Each value is from VASP's force constants in that method, our T-matrix for one defect, and phono3py's Boltzmann equation, with our own sum over the three lowest branches. HSE06 and PBEsol take part of their force constants from r²SCAN, so the three aren't independent. Scattering by free carriers is left out, and for dopants that give them the measured added resistivity is typically four times r²SCAN's. For other impurities r²SCAN's is typically off by a factor of 1.6, either way. Both missed our pass mark of 1.5. Defects nearly always lower the conductivity, so the tally of signs says little here."], "members": [{"member": "a vacancy", "r²SCAN": 4.41, "HSE06": 4.52, "PBEsol": 5.22}, {"member": "Pd", "note": "It's rough in HSE06 and PBEsol, for a reason that its own record gives.", "r²SCAN": 7.82, "HSE06": 7.46, "PBEsol": 8.07}, {"member": "Pt", "note": "In r²SCAN the guest has moved 0.6 Å off the site of the Al that it replaces, so it isn't a plain substitution.", "r²SCAN": 10.1, "HSE06": 9.9, "PBEsol": 10.9}], "agreement": {"all methods": {"on_each_member's_sign": {"agree": 3, "disagree": 0}, "on_each_pair's_order": {"agree": 3, "disagree": 0}}, "HSE06 against r²SCAN": {"on_each_member's_sign": {"agree": 3, "disagree": 0}, "on_each_pair's_order": {"agree": 3, "disagree": 0}, "mean_difference": -0.15, "mean_absolute_difference_as_percent_of_the_mean_size": 3.0, "mean_absolute_difference_in_changes_between_members_as_percent_of_their_mean_size": 8.3}, "PBEsol against r²SCAN": {"on_each_member's_sign": {"agree": 3, "disagree": 0}, "on_each_pair's_order": {"agree": 3, "disagree": 0}, "mean_difference": 0.62, "mean_absolute_difference_as_percent_of_the_mean_size": 8.3, "mean_absolute_difference_in_changes_between_members_as_percent_of_their_mean_size": 9.8}}}, {"quantity": "the fall in the conductivity, as a mean over directions, at 300 K with 1e20 defects per cm³, in per cent", "methods_and_checks": ["Each value is from VASP's force constants in that method, our T-matrix for one defect, and phono3py's Boltzmann equation, with our own sum over the three lowest branches. HSE06 and PBEsol take part of their force constants from r²SCAN, so the three aren't independent. Scattering by free carriers is left out, and for dopants that give them the measured added resistivity is typically four times r²SCAN's. For other impurities r²SCAN's is typically off by a factor of 1.6, either way. Both missed our pass mark of 1.5. Defects nearly always lower the conductivity, so the tally of signs says little here."], "members": [{"member": "a vacancy", "r²SCAN": 59.9, "HSE06": 60.2, "PBEsol": 61.7}, {"member": "Pd", "note": "It's rough in HSE06 and PBEsol, for a reason that its own record gives.", "r²SCAN": 72.6, "HSE06": 71.4, "PBEsol": 71.3}, {"member": "Pt", "note": "In r²SCAN the guest has moved 0.6 Å off the site of the Al that it replaces, so it isn't a plain substitution.", "r²SCAN": 77.4, "HSE06": 76.8, "PBEsol": 77.1}], "agreement": {"margin": 1.0, "all methods": {"on_each_member's_sign": {"agree": 3, "disagree": 0}, "on_each_pair's_order": {"agree": 3, "disagree": 0}}, "HSE06 against r²SCAN": {"on_each_member's_sign": {"agree": 3, "disagree": 0}, "on_each_pair's_order": {"agree": 3, "disagree": 0}, "mean_difference": -0.5, "mean_absolute_difference_as_percent_of_the_mean_size": 1.0, "mean_absolute_difference_in_changes_between_members_as_percent_of_their_mean_size": 8.6}, "PBEsol against r²SCAN": {"on_each_member's_sign": {"agree": 3, "disagree": 0}, "on_each_pair's_order": {"agree": 3, "disagree": 0}, "mean_difference": 0.0667, "mean_absolute_difference_as_percent_of_the_mean_size": 1.6, "mean_absolute_difference_in_changes_between_members_as_percent_of_their_mean_size": 17.7}}}, {"quantity": "the guest's mean stiffness against being moved alone, as a change in per cent from that of the atom that it replaces", "methods_and_checks": ["Each value is from VASP's force constants in that method, our T-matrix for one defect, and phono3py's Boltzmann equation, with our own sum over the three lowest branches. HSE06 and PBEsol take part of their force constants from r²SCAN, so the three aren't independent. Scattering by free carriers is left out, and for dopants that give them the measured added resistivity is typically four times r²SCAN's. For other impurities r²SCAN's is typically off by a factor of 1.6, either way. Both missed our pass mark of 1.5."], "members": [{"member": "Pd", "note": "It's rough in HSE06 and PBEsol, for a reason that its own record gives.", "r²SCAN": -71.0, "HSE06": -75.0, "PBEsol": -74.0}, {"member": "Pt", "note": "In r²SCAN the guest has moved 0.6 Å off the site of the Al that it replaces, so it isn't a plain substitution.", "r²SCAN": -48.0, "HSE06": -50.0, "PBEsol": -51.0}], "agreement": {"margin": 2.0, "all methods": {"on_each_member's_sign": {"agree": 2, "disagree": 0}, "on_each_pair's_order": {"agree": 1, "disagree": 0}}, "HSE06 against r²SCAN": {"on_each_member's_sign": {"agree": 2, "disagree": 0}, "on_each_pair's_order": {"agree": 1, "disagree": 0}, "mean_difference": -3.0, "mean_absolute_difference_as_percent_of_the_mean_size": 5.0, "mean_absolute_difference_in_changes_between_members_as_percent_of_their_mean_size": 8.7}, "PBEsol against r²SCAN": {"on_each_member's_sign": {"agree": 2, "disagree": 0}, "on_each_pair's_order": {"agree": 1, "disagree": 0}, "mean_difference": -3.0, "mean_absolute_difference_as_percent_of_the_mean_size": 5.0, "mean_absolute_difference_in_changes_between_members_as_percent_of_their_mean_size": 0.0}}}]}